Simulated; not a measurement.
{"formula": "HfNbFe2", "space_group": "P4/mmm", "property": "relaxed structure and formation energy", "method": {"name": "r²SCAN", "program": "dft", "known_error": "On magnetic metals in our tests, it missed measured formation enthalpies by 0.08 eV per atom and volumes by 2% on average. Its competing phases and elements may have used any of our builds. Put on one zero, their energies agreed within 0.13 meV per atom in nine of ten, but about one magnetic run in fifty ended in another state."}, "notes": ["A learned potential took the relaxation's first steps, and DFT finished it. No distortion of lower symmetry was looked for, except any that an order of spins or orbitals brings, so the crystal may be unstable against one.", "The values with spin–orbit coupling rest on a further run, with no atom moved and the spins started along c. All the others leave it out.", "The hull is built from a list of measured and predicted phases of these elements, in the same method. Most of those were relaxed by a learned potential and then loosely by DFT, which in a few left the potential's cell as it was.", "In our tests the cohesive energies of 22 transition metals missed by 0.4 eV per atom on average, and a compound carries its elements' errors in proportion.", "The states at the Fermi level are averaged over about 0.1 eV.", "The formation energy is relative to hcp Hf, bcc Nb and ferromagnetic bcc Fe.", "Our list of phases has no other structure of this formula, so none was compared.", "r²SCAN puts the magnetic metals Cr, Fe and Co too low in energy beside many of their compounds, so one that has been made can seem unstable, most of all where that element is among its competing phases. In our tests, the formation energies of CoSb, Co₂P, Zr₂Co, HfCo₂, FeGe, FeSi and Cr₃Si lay about 0.1 to 0.2 eV per atom above measured ones, but those of Pt's alloys with Cr or Fe (CrPt₃, FePt, FePt₃ and Fe₃Pt) lay about as far below.", "r²SCAN can give a metal moments that are too large, or that the real one lacks, and can choose the wrong order."], "caution": "Some of these results are doubtful; see the notes after them.", "structure": {"cell": {"a": 3.09, "c": 6.297}, "sites": [["Hf", "1a", 0, 0, 0], ["Nb", "1b", 0, 0, 0.5], ["Fe", "2h", 0.5, 0.5, 0.2629]], "relaxed_in": "r²SCAN", "before_relaxation": {"source": "a calculated one from the Alexandria database", "space_group": "P4/mmm", "cell": {"a": 3.1, "c": 6.231}, "sites": [["Hf", "1a", 0, 0, 0], ["Nb", "1b", 0, 0, 0.5], ["Fe", "2h", 0.5, 0.5, 0.2605]]}}, "values": {"formation_energy_eV_per_atom": -0.036, "energy_above_hull_meV_per_atom": 156, "cohesive_energy_eV_per_atom": 5.57, "band_gap_eV": 0.0, "states_at_fermi_level_per_eV_per_atom": 0.68, "unenhanced_sommerfeld_coefficient_mJ_per_K2_per_mol_of_atoms": 1.6, "density_g_per_cm3": 10.58, "volume_Å3_per_atom": 15.03, "magnetic_order": "antiferromagnetic", "kind_of_order_is_decided_in_this_method": true, "net_moment_μB_per_formula_unit": 0.0, "formation_energy_with_spin_orbit_eV_per_atom": -0.043, "band_gap_with_spin_orbit_eV": 0.0, "states_at_fermi_level_with_spin_orbit_per_eV_per_atom": 0.68, "dimensions_of_bonding": 3, "is_polar": false, "nearest_neighbours_Å": {"Nb–Fe": 2.65, "Hf–Fe": 2.74}, "neighbours": {"Hf": "8 Fe at 2.74 Å, 4 Hf at 3.09 Å and 2 Nb at 3.15 Å", "Nb": "8 Fe at 2.65 Å, 4 Nb at 3.09 Å and 2 Hf at 3.15 Å", "Fe": "4 Nb at 2.65 Å, 4 Hf at 2.74 Å and 5 Fe (1 at 2.99 and 4 at 3.09 Å)"}, "lowest_mixture_of_other_formulas": [{"formula": "HfFe2", "space_group": "Fd-3m", "share_of_atoms": 0.75, "formation_energy_eV_per_atom": -0.256, "structure_is_from": "the Materials Project"}, {"formula": "Nb", "share_of_atoms": 0.25}], "energy_above_that_mixture_meV_per_atom": 156}, "notes_on_the_results": {"notes": ["In its magnetic order, a distortion strains the crystal by up to 1.2%, which is averaged out in the structure that is given."]}, "run_times": {"relaxation_and_ground_state": ["The learned potential PET-OMat, first guess at the structure, which DFT may not use (4 atoms): 8 s on 4 vCPUs (AMD EPYC).", "r²SCAN single point, 3 runs (4 atoms, spin-polarised): from 17 s (144 k-points) to 38 s (720 k-points, light settings) on 4 vCPUs (Intel Xeon), summing to 86 s.", "r²SCAN relaxation, 2 runs (4 atoms, spin-polarised): 32 s (512 k-points, 11 steps) and 34 s (576 k-points, 6 steps) on 4 vCPUs (Intel Xeon).", "r²SCAN relaxation, 6 runs (spin-polarised): from 18 s (8 atoms, 300 k-points, 4 steps) to 78 s (8 atoms, 1,792 k-points, 4 steps) on 16 vCPUs, summing to 3.6 min.", "r²SCAN single point, 20 runs (light settings): from 10 s (4 atoms, 810 k-points) to 46 s (8 atoms, 400 k-points, spin-polarised) on 4 vCPUs (Intel Xeon), summing to 7.7 min.", "r²SCAN single point, 3 runs (8 atoms, spin-polarised): from 7 s (400 k-points, light settings) to 59 s (1,792 k-points) on 16 vCPUs, summing to 80 s.", "r²SCAN single point with band energies (8 atoms, 1,792 k-points, bands at 318 k-points, spin-polarised): 38 s on 16 vCPUs (AMD EPYC).", "r²SCAN single point with density of states (8 atoms, 225 k-points, 1,800-point k-mesh for the density of states, spin-polarised): 16 s on 16 vCPUs (Intel Xeon).", "r²SCAN+SOC single point with density of states (8 atoms, 225 k-points, 1,800-point k-mesh for the density of states): 62 s on 16 vCPUs (Intel Xeon).", "Together these used 2.5 vCPU-hours."]}}